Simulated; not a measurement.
{"material": "amorphous SiO₂/largely crystalline HfO₂ with an oxide layer of Sr, at 3.6×10¹⁴ cations/cm²", "family": "thinner and thicker dipole layers between amorphous silica and largely crystalline hafnia", "design": {"dopant": "Sr", "codopant": null, "share": 50, "cations": 4}, "added_cations_1e14_per_cm2": {"Sr": 3.63}, "method": "Learned potentials made this structure. NEP89 quenched the two films, and PET-MAD relaxed them, and then, with every mass set to 25 u, melted the middle of the stack at 5000 K, held it at 3200 K for 4.5 ps, cooled it to 1400 K in 9 ps and then to 100 K, and relaxed it. r²SCAN at 500 eV (PAW, Γ point, dipole correction) then relaxed it for up to 12 steps, towards 0.12 eV/Å. Atoms tagged 0 stayed where the potentials put them, and those tagged 2 moved as one body. The undoped stacks' and crystalline oxides' values were calculated beforehand in the DFT code, with the same PAW files. A threshold shift is the vacuum step of a blank, which is the same stack with a layer of HfO₂, less this stack's. The blank's layer has as many cations as this one. What HSE06 adds to the blank is taken from a blank with eight. No cell was tested for whether bonds still join the silica to the hafnia.", "check_against_measurements": "At this dose the method failed its check. With La, Al and Y, mean shifts from the blank were 0.165 V off, where predicting no shift gives 0.166, though the three came out in the measured order. From the stack with no layer, which wasn't the check's zero, they were 0.05 V off. The measured values were interpolated or scaled from other doses, and the other elements and quantities are unchecked at this one. Measured with Sr alone, in other stacks: the most negative of five caps of unknown dose (Kirsch et al., Applied Physics Letters, 2008), whose shifts were 0.25 to 0.6 V in size (Sivasubramani et al., VLSI Symposium 2007).", "limits": "There is no silicon channel, gate metal or fixed charge, and the layer was put at the interface by hand. The potentials have no explicit long-range electrostatics. PET-MAD's energies favour large dipoles more than r²SCAN's do, so it probably exaggerates differences between layers. The slab's free faces can set its gap. The melt's height is fixed by an assumed volume for each oxide, which the added thickness mostly repeats.", "note": "This is one small glass. Its step scatters from glass to glass by 0.6 to 1.2 V, depending on the layer, so only the mean of many is a prediction. A state's shares are as the DFT code divides it among the atoms, and another division would give other shares.", "zero_of_the_shifts": "The blank only adds HfO₂ to HfO₂, which should shift nothing, yet its vacuum step lies 0.21 ± 0.05 V from that of the stack with no layer, for an unknown cause. So the zero of these shifts is unsure by about that much, and those from the blank were mostly more negative than the measured ones.", "threshold_shift_of_all_cells_V": {"mean": -0.639, "standard_error": 0.076, "cells": 128, "mean_from_the_stack_with_no_layer": -0.425}, "r2SCAN": {"vacuum_step_hafnia_less_silica_eV": -1.683, "slab_gap_eV": 4.123, "highest_filled_state_shares": {"O": 0.94, "Si": 0.04, "Hf": 0.0, "Sr": 0.02}, "lowest_empty_state_shares": {"O": 0.39, "Si": 0.0, "Hf": 0.61, "Sr": 0.0}, "threshold_shift_V": -0.135, "largest_force_left_eV_per_angstrom": 0.096, "dopants": {"Sr": {"effective_coordination_number": 4.32, "oxygen_bond_angstrom": 2.468, "share_of_its_oxygens_on_Si": 0.41, "share_of_its_oxygens_on_Hf": 0.59}}, "Si_O_Si_bridges": 45, "oxygens_on_one_Si": 6, "O_O_bonds": 0}, "structure_from_the_learned_potentials": {"cell_angstrom": [10.5, 10.5, 28.0], "elements": "O O O Si O O Si Si O O O O O O Si O O Si Si O O O Si O O Si Si Si Si O O O Si Si O O O O O O O O O Si O Si O O O O O O Si Si Si O Si O Si O Si O O Si O Si Si O O O O O O O Hf Hf O O O Hf O O O Hf O Hf Hf O O O O Hf O Hf O O Hf O Hf O Hf O O Hf O Hf O O O O O O Hf O O O O Hf Hf Hf O O O O O Hf O Hf O O O Hf Hf Hf O O Hf O Hf O O O O O O Sr Sr Sr O O Sr O", "tags": "01010100010011000111100111110000001010000111001100110011100000001111001121211112211112222111111121111222212212222111221122211112121121122122112111111111", "positions_angstrom": [[1.491, 1.993, 8.849], [2.436, 4.104, 10.324], [9.067, 2.102, 5.343], [5.83, 9.715, 11.055], [9.126, 8.83, 7.5], [2.862, 2.422, 12.315], [10.117, 4.784, 8.224], [3.852, 3.66, 6.512], [1.049, 8.034, 7.567], [4.956, 0.451, 11.647], [8.272, 7.332, 5.5], [5.706, 0.946, 8.07], [7.668, 2.066, 9.797], [0.243, 10.204, 8.833], [5.2, 6.271, 7.126], [8.322, 10.027, 5.305], [3.523, 3.583, 8.072], [0.802, 0.834, 9.81], [2.342, 3.971, 11.924], [0.706, 3.997, 12.222], [8.875, 8.546, 12.536], [2.605, 4.09, 5.599], [10.39, 8.672, 8.503], [1.752, 10.494, 10.854], [9.667, 6.177, 11.885], [8.626, 2.06, 11.126], [7.548, 8.83, 13.533], [9.962, 4.662, 11.382], [1.323, 4.971, 5.974], [8.034, 4.657, 5.696], [4.728, 7.453, 6.12], [4.507, 6.543, 8.574], [7.152, 0.854, 8.821], [3.943, 8.838, 6.416], [2.555, 7.952, 10.141], [4.949, 4.838, 6.422], [10.211, 4.753, 9.801], [9.481, 3.463, 7.52], [6.614, 1.457, 5.624], [8.233, 0.871, 7.602], [0.058, 4.29, 5.234], [6.976, 10.161, 9.946], [5.362, 3.024, 12.13], [3.926, 7.936, 9.254], [1.112, 4.947, 7.602], [1.286, 8.006, 5.954], [10.154, 1.594, 10.677], [3.896, 1.981, 9.998], [4.82, 10.1, 5.989], [6.773, 6.34, 7.387], [8.712, 3.675, 11.632], [9.863, 7.945, 9.879], [9.26, 3.594, 5.903], [5.319, 1.043, 6.479], [2.795, 2.904, 9.286], [5.036, 8.573, 10.233], [4.368, 1.966, 11.546], [9.29, 6.03, 7.585], [9.034, 8.709, 5.876], [0.013, 8.662, 5.226], [8.076, 6.075, 6.503], [2.578, 8.879, 5.566], [1.52, 6.485, 5.477], [8.101, 0.973, 5.979], [6.374, 9.027, 12.434], [2.173, 8.964, 11.389], [9.854, 7.747, 11.488], [0.78, 8.3, 12.021], [3.565, 8.89, 7.995], [4.25, 2.17, 6.083], [3.196, 9.025, 12.554], [8.182, 1.325, 12.442], [6.922, 5.353, 22.067], [0.828, 1.695, 16.84], [4.21, 5.59, 22.167], [1.586, 7.023, 17.35], [3.565, 0.339, 17.646], [2.989, 8.494, 17.158], [3.025, 5.119, 12.774], [4.326, 1.688, 22.207], [8.234, 0.239, 22.209], [1.718, 10.241, 15.029], [9.994, 3.491, 18.1], [9.387, 8.606, 18.372], [8.822, 10.198, 17.328], [6.991, 7.281, 21.381], [1.427, 3.546, 20.598], [5.288, 7.303, 22.6], [0.007, 3.471, 22.186], [0.579, 10.273, 18.785], [2.58, 6.603, 19.187], [1.277, 3.75, 17.039], [7.384, 7.526, 14.487], [1.782, 10.288, 17.012], [8.399, 1.277, 19.844], [0.207, 5.508, 16.942], [9.584, 9.061, 22.002], [0.135, 7.131, 18.969], [4.035, 5.33, 18.498], [8.255, 7.114, 17.571], [9.698, 1.463, 18.232], [8.05, 8.039, 22.774], [8.337, 6.163, 20.236], [9.2, 5.09, 21.761], [5.717, 1.937, 20.774], [4.629, 9.26, 18.288], [2.74, 2.097, 21.125], [4.92, 5.378, 20.352], [5.979, 1.832, 15.856], [2.355, 5.003, 21.604], [3.004, 10.48, 22.366], [8.509, 8.994, 20.292], [6.412, 3.859, 20.619], [6.264, 0.01, 18.534], [3.386, 9.513, 20.017], [2.283, 3.825, 18.793], [10.283, 6.75, 22.247], [4.199, 8.917, 21.836], [6.392, 6.859, 16.166], [7.017, 0.191, 16.47], [4.657, 3.638, 22.681], [5.518, 10.498, 22.327], [8.045, 3.278, 21.665], [8.114, 1.988, 17.077], [7.562, 4.123, 18.94], [9.241, 5.403, 18.49], [5.092, 3.612, 18.48], [9.411, 1.782, 21.544], [1.91, 3.728, 15.099], [0.232, 0.333, 22.154], [4.748, 6.452, 15.055], [6.58, 3.273, 17.224], [6.854, 0.098, 20.701], [3.004, 5.495, 14.74], [2.869, 5.336, 16.841], [2.903, 7.331, 22.062], [1.713, 0.201, 20.633], [5.22, 6.846, 17.912], [1.319, 6.808, 20.855], [5.824, 8.752, 20.433], [0.386, 1.855, 20.061], [0.021, 5.027, 20.181], [0.861, 8.777, 20.97], [0.356, 8.574, 16.854], [6.888, 4.848, 16.118], [1.094, 1.758, 13.927], [0.08, 8.464, 14.505], [3.889, 8.873, 14.689], [7.753, 10.049, 14.602], [1.858, 7.009, 15.08], [6.939, 2.901, 13.722], [5.794, 8.995, 16.432]]}, "structure_after_r2SCAN": {"cell_angstrom": [10.5, 10.5, 28.0], "elements": "O O O Si O O Si Si O O O O O O Si O O Si Si O O O Si O O Si Si Si Si O O O Si Si O O O O O O O O O Si O Si O O O O O O Si Si Si O Si O Si O Si O O Si O Si Si O O O O O O O Hf Hf O O O Hf O O O Hf O Hf Hf O O O O Hf O Hf O O Hf O Hf O Hf O O Hf O Hf O O O O O O Hf O O O O Hf Hf Hf O O O O O Hf O Hf O O O Hf Hf Hf O O Hf O Hf O O O O O O Sr Sr Sr O O Sr O", "tags": "01010100010011000111100111110000001010000111001100110011100000001111001121211112211112222111111121111222212212222111221122211112121121122122112111111111", "positions_angstrom": [[1.491, 1.993, 8.849], [2.431, 4.06, 10.296], [9.067, 2.102, 5.343], [5.9, 9.688, 11.037], [9.126, 8.83, 7.5], [2.924, 2.356, 12.248], [10.117, 4.784, 8.224], [3.852, 3.66, 6.512], [1.049, 8.034, 7.567], [5.062, 0.451, 11.611], [8.272, 7.332, 5.5], [5.706, 0.946, 8.07], [7.643, 2.077, 9.789], [0.234, 10.197, 8.84], [5.2, 6.271, 7.126], [8.322, 10.027, 5.305], [3.523, 3.583, 8.072], [0.797, 0.835, 9.799], [2.358, 3.89, 11.888], [0.734, 3.901, 12.21], [8.954, 8.494, 12.401], [2.605, 4.09, 5.599], [10.39, 8.672, 8.503], [1.732, 10.5, 10.864], [9.806, 6.124, 11.906], [8.621, 2.039, 11.102], [7.67, 8.691, 13.429], [10.001, 4.594, 11.384], [1.323, 4.971, 5.974], [8.034, 4.657, 5.696], [4.728, 7.453, 6.12], [4.507, 6.543, 8.574], [7.152, 0.854, 8.821], [3.943, 8.838, 6.416], [2.587, 7.956, 10.123], [4.949, 4.838, 6.422], [10.202, 4.713, 9.8], [9.481, 3.463, 7.52], [6.614, 1.457, 5.624], [8.233, 0.871, 7.602], [0.058, 4.29, 5.234], [7.036, 10.132, 9.919], [5.4, 3.028, 12.09], [3.955, 7.94, 9.244], [1.112, 4.947, 7.602], [1.286, 8.006, 5.954], [10.14, 1.596, 10.635], [3.933, 1.947, 9.953], [4.82, 10.1, 5.989], [6.773, 6.34, 7.387], [8.723, 3.646, 11.64], [9.924, 7.866, 9.839], [9.26, 3.594, 5.903], [5.319, 1.043, 6.479], [2.811, 2.871, 9.27], [5.085, 8.569, 10.201], [4.437, 1.949, 11.494], [9.29, 6.03, 7.585], [9.034, 8.709, 5.876], [0.013, 8.662, 5.226], [8.076, 6.075, 6.503], [2.578, 8.879, 5.566], [1.52, 6.485, 5.477], [8.101, 0.973, 5.979], [6.428, 8.954, 12.411], [2.225, 8.977, 11.357], [9.962, 7.676, 11.433], [0.872, 8.249, 11.991], [3.565, 8.89, 7.995], [4.25, 2.17, 6.083], [3.295, 9.093, 12.472], [8.182, 1.259, 12.39], [7.207, 5.02, 21.919], [1.108, 1.369, 16.7], [4.494, 5.258, 22.019], [1.848, 6.698, 17.226], [3.824, 0.025, 17.483], [3.243, 8.173, 17.027], [3.077, 5.065, 12.661], [4.611, 1.355, 22.058], [8.518, -0.094, 22.061], [1.892, 9.878, 14.919], [10.268, 3.167, 17.941], [9.638, 8.284, 18.219], [9.069, 9.886, 17.183], [7.276, 6.948, 21.232], [1.712, 3.214, 20.45], [5.573, 6.97, 22.452], [0.292, 3.138, 22.038], [0.83, 9.943, 18.641], [2.854, 6.267, 19.047], [1.557, 3.424, 16.902], [7.572, 7.335, 14.326], [2.026, 9.952, 16.882], [8.682, 0.947, 19.695], [0.481, 5.187, 16.802], [9.869, 8.728, 21.854], [0.39, 6.814, 18.833], [4.313, 5.006, 18.36], [8.522, 6.788, 17.393], [9.963, 1.145, 18.08], [8.335, 7.706, 22.625], [8.622, 5.83, 20.088], [9.485, 4.757, 21.613], [6.002, 1.604, 20.625], [4.884, 8.954, 18.136], [3.025, 1.764, 20.977], [5.205, 5.045, 20.204], [6.182, 1.578, 15.766], [2.64, 4.67, 21.456], [3.289, 10.147, 22.218], [8.794, 8.661, 20.144], [6.696, 3.526, 20.471], [6.517, -0.299, 18.403], [3.662, 9.186, 19.869], [2.573, 3.495, 18.647], [10.568, 6.417, 22.098], [4.484, 8.584, 21.688], [6.636, 6.588, 16.025], [7.245, -0.06, 16.365], [4.942, 3.305, 22.533], [5.802, 10.165, 22.179], [8.33, 2.945, 21.517], [8.377, 1.695, 16.925], [7.851, 3.801, 18.794], [9.518, 5.075, 18.345], [5.377, 3.296, 18.354], [9.696, 1.449, 21.395], [2.161, 3.427, 14.954], [0.517, -0.0, 22.006], [4.998, 6.164, 14.914], [6.85, 2.995, 17.082], [7.138, -0.235, 20.553], [3.242, 5.213, 14.631], [3.139, 5.01, 16.709], [3.188, 6.998, 21.914], [1.998, -0.132, 20.485], [5.483, 6.529, 17.758], [1.604, 6.475, 20.707], [6.109, 8.419, 20.285], [0.667, 1.531, 19.906], [0.3, 4.686, 20.024], [1.146, 8.444, 20.821], [0.605, 8.244, 16.735], [7.127, 4.557, 15.94], [1.33, 1.412, 13.847], [0.213, 8.094, 14.436], [4.086, 8.567, 14.533], [7.949, 9.862, 14.514], [2.096, 6.716, 14.981], [7.013, 2.858, 13.668], [6.03, 8.703, 16.292]]}, "run_times": ["melt and quench of 2 cells with the learned potential PET-MAD, 64 runs (152 atoms): 2,214 to 6,472 s each on 4 vCPUs (AMD EPYC, Intel Xeon).", "r²SCAN relaxation, 128 runs (152 atoms): 79 to 532 s each on 16 vCPUs (AMD EPYC, Intel Xeon).", "HSE06 single point, 4 runs (152 atoms): 392 to 471 s each on 16 vCPUs (AMD EPYC)."]}